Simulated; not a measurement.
{"formula": "CaYIrGe2", "space_group": "C2/m", "property": "orbital make-up of the electronic states", "method": {"name": "r²SCAN, with Löwdin's projections of the states", "program": "our DFT code", "known_error": "In our tests on 61 crystals, our DFT code and VASP agreed within 0.05 eV on a centre and 1 point on a share nine times in ten, but another choice of orbitals often changes a share by 10 to 60% of itself, and typically moves a centre by 0.1 eV, or by 0.3 for an early metal's d and 0.7 for a metal's p."}, "notes": ["Our DFT code projects the states on free atoms' orbitals, made orthogonal by Löwdin's method, and our own script averages over energy, so counts and shares are approximate.", "A shell's centre is the mean energy of the middle 80% of its filled states, over all its element's atoms, and its marks are the means around their 10% and 90% points. Its count includes its share of the bonds, so a formally empty shell has one too.", "Energies are from the Fermi level, and states are counted down to −12 eV, or −17 for Y 4d, Ge 4s and Ge 4p. A shell may have gaps between its marks, so its centre is a mean and needn't be a level. Weight in a distant band can pull a mark far out, and the centre too.", "Densities of states are of both spins, and are converged to about 5%, except beside narrow peaks and in dips. Those at the Fermi level are averaged over about 0.1 eV, so beside a steep edge they take in its tail.", "The rest of the states lies in shells that aren't named, such as most elements' outer s, or in no orbital, as between the atoms. Most metals' empty p shells aren't projected on, so their neighbours' counts and shares take in part of that weight.", "The empty d shell of Ca is projected on for the shares, and not for the counts.", "The d shells of Ca and Y are wide enough to take in part of the neighbours' states, so their weight in the filled states and at the Fermi level can be too high.", "These states are calculated without spin–orbit coupling, which would split Ir 5d."], "values": {"filled_shells": {"Y 4d": {"electrons_per_atom": 2.1, "centre_eV": -2.55, "lower_mark_eV": -7.7, "upper_mark_eV": -0.4}, "Ir 5d": {"electrons_per_atom": 8.2, "centre_eV": -2.68, "lower_mark_eV": -4.5, "upper_mark_eV": -1.0}, "Ge 4s": {"electrons_per_atom": 1.5, "centre_eV": -8.75, "lower_mark_eV": -10.2, "upper_mark_eV": -4.5}, "Ge 4p": {"electrons_per_atom": 3.2, "centre_eV": -2.75, "lower_mark_eV": -5.4, "upper_mark_eV": -0.6}}, "states_at_the_fermi_level_per_eV_per_atom": 0.34, "mean_states_per_eV_per_atom_in_ranges_from_the_fermi_level": {"−1.5 to 0 eV": 0.63, "−0.3 to 0 eV": 0.46, "0 to 0.3 eV": 0.33, "0 to 1.5 eV": 0.4}, "shares_at_the_fermi_level_percent": {"Ge 4p": 29, "Ir 5d": 26, "Y 4d": 24, "Ca 3d": 11, "Ge 4s": 2, "the rest": 8}, "states_at_the_fermi_level_per_eV_per_atom_of_its_element": {"Ca 3d": 0.18, "Y 4d": 0.41, "Ir 5d": 0.44, "Ge 4s": 0.017, "Ge 4p": 0.25}}, "structure": {"cell": {"a": 10.611, "b": 4.318, "c": 10.388, "beta": 117.37}, "sites": [["Ca", "4i", 0.1882, 0, 0.1089], ["Y", "4i", 0.0077, 0, 0.329], ["Ir", "4i", 0.2697, 0, 0.6526], ["Ge", "4i", 0.3471, 0, 0.4427], ["Ge", "4i", 0.4904, 0, 0.1225]], "relaxed_in": "r²SCAN", "starting_structure": "a calculated one from the Open Quantum Materials Database"}, "ground_state": {"method": "r²SCAN", "program": "our DFT code", "energy_above_hull_meV_per_atom": 18, "magnetic_order": "none"}, "notes_on_the_results": {"notes": ["Within 1.5 eV of the Fermi level the density of states, per eV and atom and averaged over about 0.1 eV, is highest (0.83) at −0.95 eV. Within 1.5 eV of the Fermi level it is lowest (0.22) at +0.90 eV."]}, "run_times": {"this_property": ["Our DFT code, r²SCAN single point with density of states, 2 runs (10 atoms, 9×9×9 k-mesh, 17×17×17 k-mesh for the density of states): 2.0 to 2.1 min each on 16 vCPUs (AMD EPYC).", "Of these, the runs added for the analysis of the shells (methods run: r²SCAN) used 33 vCPU-minutes.", "Of these, the runs added for the analysis of the Fermi level (methods run: r²SCAN) used 33 vCPU-minutes.", "A calculation may also rest on runs that weren't added for it."]}}